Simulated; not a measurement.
{"formula": "ZrMnSi2", "space_group": "Immm", "property": "magnetic ground state among collinear orders", "method": {"name": "r²SCAN", "program": "dft", "known_error": "On metals of V to Ni other than oxides and halides in our tests, it told rightly whether a magnet has a net moment or is an antiferromagnet in 82 of 96, made strong magnets' net moments 14% too large on average, and gave moments to 13 of 22 that have no magnetic order."}, "notes": ["The moments are spins alone, and a site's is that within a sphere whose radius is about 0.4 of its atom's shortest bond.", "A label such as Zr2 counts that element's sites, in the structure's order.", "r²SCAN can give a metal moments that are too large, or that the real one lacks, and can choose the wrong order."], "caution": "Some of these results are doubtful; see the notes after them.", "structure": {"cell": {"a": 5.164, "b": 7.913, "c": 17.412}, "sites": [["Zr", "4i", 0, 0, 0.1408], ["Zr", "8l", 0, 0.2571, 0.4055], ["Mn", "4g", 0, 0.2518, 0], ["Mn", "8k", 0.25, 0.25, 0.25], ["Si", "4e", 0.2594, 0, 0], ["Si", "4f", 0.2603, 0.5, 0], ["Si", "4i", 0, 0, 0.2977], ["Si", "4j", 0.5, 0, 0.2117], ["Si", "8l", 0, 0.3518, 0.1384]], "relaxed_in": "r²SCAN", "starting_structure": "a measured one from the Crystallography Open Database"}, "values": {"magnetic_order": "antiferromagnetic", "kind_of_order_is_decided_in_this_method": true, "net_moment_μB_per_formula_unit": 0.0, "site_moments_μB": {"Zr2": [0.07, -0.07], "Mn1": [2.45, -2.45], "Mn2": [2.25, -2.25]}, "list_of_orders": [{"order": "the ground state's order (spins opposed in none of the Mn2–Mn2 pairs at 2.58 Å, all of the Mn1–Mn1 pairs at 3.88 Å, all of the Mn2–Mn2 pairs at 3.95 Å and all of the Mn1–Mn2 pairs at 4.54 Å)", "energy_meV_per_magnetic_atom": -36}, {"order": "spins opposed in none of the Mn2–Mn2 pairs at 2.58 Å, all of the Mn1–Mn1 pairs at 3.88 Å, none of the Mn2–Mn2 pairs at 3.95 Å and half of the Mn1–Mn2 pairs at 4.54 Å", "energy_meV_per_magnetic_atom": -15.1}, {"order": "spins opposed in none of the Mn2–Mn2 pairs at 2.58 Å, all of the Mn1–Mn1 pairs at 3.88 Å, all of the Mn2–Mn2 pairs at 3.95 Å and half of the Mn1–Mn2 pairs at 4.54 Å", "energy_meV_per_magnetic_atom": -13.9}, {"order": "parallel spins", "energy_meV_per_magnetic_atom": 0}, {"order": "spins opposed in all of the Mn2–Mn2 pairs at 2.58 Å, all of the Mn1–Mn1 pairs at 3.88 Å, all of the Mn2–Mn2 pairs at 3.95 Å and half of the Mn1–Mn2 pairs at 4.54 Å", "energy_meV_per_magnetic_atom": 130}]}, "ground_state": {"method": "r²SCAN", "program": "dft", "energy_above_hull_meV_per_atom": 8}, "notes_on_the_results": {"notes": ["By their coarse meshes of k-points, the list's energies can be several meV off.", "Spins are parallel out to 2.58 Å, and opposed in all of the Mn1–Mn1 pairs at 3.93 Å and in all of the Mn2–Mn2 pairs at 3.96 Å. The spins form alternating (012) layers, 2.9 Å apart.", "This is the lowest state found from 23 collinear starts. The list's distances and energies, per Mn, are from rougher runs with fewer k-points, on the structure relaxed from parallel spins. With the two compared states relaxed and with the full k-points, this state lies 40 meV per Mn below parallel spins. The list leaves out further states, from +5.9 up."]}}